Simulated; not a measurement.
{"formula": "Ti2CN", "space_group": "P4/mmm", "property": "phonon-limited electrical resistivity", "method": {"name": "Harmonic phonons and their coupling to the electrons by linear response in r²SCAN, without spin–orbit coupling, and then the Boltzmann equation, whose result our own script scales to the converged plasma energy", "program": "dft", "known_error": "In our tests it gave 0.35 to 1.6 times the measured resistivities of 37 compounds, and typically 0.85 times."}, "notes": ["The resistivity is the ordered model's. Scattering by disorder is left out, and can far outweigh the phonons', so the disordered alloy's may be many times higher.", "The mesh of phonons stands for a supercell 12 Å wide. The electrons' smearing of 0.4 eV, with which the phonons were calculated, can hide a weak charge-density wave.", "The resistivity that is given without an axis is the inverse of the conductivity's mean over directions, the mean free path is a mean too, and the plasma energy a root mean square.", "In our tests on 20 superconductors, λ in r²SCAN was typically 1.5 times the value inferred from experiment."], "caution": "Some of these results are doubtful; see the notes after them.", "structure": {"cell": {"a": 3.025, "c": 4.275}, "sites": [["Ti", "1a", 0, 0, 0], ["Ti", "1d", 0.5, 0.5, 0.5], ["C", "1b", 0, 0, 0.5], ["N", "1c", 0.5, 0.5, 0]], "relaxed_in": "r²SCAN", "starting_structure": "an ordered model of a disordered alloy, made by putting other elements into a structure from the Materials Project or the Crystallography Open Database and relaxing it with the learned potential PET-OMat"}, "values": {"resistivity_300K_microohm_cm": 15, "resistivity_by_axis_300K_microohm_cm": {"a": 16, "c": 14}, "resistivity_rise_300K_percent_per_K": 0.48, "resistivity_77K_microohm_cm": 0.89, "resistivity_of_8nm_wire_along_best_of_three_axes_300K_microohm_cm": 19, "current_weighted_mean_free_path_300K_nm": 6.7, "drude_lifetime_300K_fs": 9.0, "electronic_thermal_conductivity_by_wiedemann_franz_300K_W_per_m_K": 48, "plasma_energy_eV": 5.9, "plasma_energy_by_axis_eV": {"a": 5.8, "c": 6.2}, "root_mean_square_fermi_speed_1e6_m_per_s": 0.65, "states_of_both_spins_at_fermi_level_per_eV_per_atom": 0.31, "electron_phonon_coupling_lambda": 0.49, "transport_electron_phonon_coupling": 0.64, "phonon_energy_below_which_half_of_the_transport_coupling_lies_meV": 37, "phonon_energy_below_which_half_of_the_resistivity_at_77K_lies_meV": 23}, "ground_state": {"method": "r²SCAN", "program": "dft", "energy_above_hull_meV_per_atom": 6, "magnetic_order": "none"}, "notes_on_the_results": {"notes": ["In μΩ cm, the resistivity is 1207 times the transport coupling, λ_tr, over the square of the plasma energy in eV, times 0.78 for how fully 300 K excites the phonons, and times 0.91 for the rest: the current favours the states that scatter least, and the bands change within kT of the Fermi level. The rise with temperature and the value at 77 K are by Ziman's formula, which at 77 K lay 10 to 80% above the full Boltzmann equation in our tests.", "The wire is a square one along c, the best of three directions at right angles, whose walls scatter every electron diffusely. Wires in other directions may differ: in our two tests on cubic metals, they gave up to 7% more in NiAl, and about twice as much in ReO₃.", "The mean free path isn't scaled to the converged plasma energy, and its convergence with the mesh for the Fermi surface wasn't checked. With an eighth of the points on the mesh for the Fermi surface, the resistivity comes out within 1%, and the wire's differs by 1%. The full mesh's density of states is within 3% of the converged one. The phonons' own mesh wasn't refined.", "The remaining notes are on the crystal's structure and ground state.", "The crystal lies 6 meV per atom above another structure of this formula, one from our own calculations in space group I4_1/amd."]}, "run_times": {"this_property": ["r²SCAN single point (4 atoms, 216 k-points): 4 s on 4 vCPUs (AMD EPYC).", "r²SCAN relaxation (4 atoms, 864 k-points, 5 steps): 6 s on 4 vCPUs (AMD EPYC).", "r²SCAN relaxation (4 atoms, 5,324 k-points, 4 steps): 7 s on 16 vCPUs (AMD EPYC).", "r²SCAN DFPT electron–phonon coupling with its ground state, Boltzmann resistivity and Eliashberg equations (4 atoms, 864 k-points, 32-point q-mesh, 16,384-point fine k- and q-mesh): 16 min on 16 vCPUs (AMD EPYC).", "Together these used 4.2 vCPU-hours."]}}